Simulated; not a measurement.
{"formula": "IrZn6", "space_group": "Fm-3m", "property": "optical response and colour of a metal", "method": {"name": "r²SCAN", "program": "dft", "known_error": "In our tests on 21 metals, its reflectance near 633 nm missed the measured one by 4 percentage points in the median, but by 19 to 28 in copper, TiN and AuAl₂, and in an earlier test by 38 in VN."}, "notes": ["The spectrum is that of independent particles, without local fields or spin–orbit coupling. The free electrons' damping isn't calculated, but taken as 0.1 eV. The transitions between bands are smeared by 0.1 eV, and their lifetimes, which would smooth peaks and dips, are left out.", "A reflectance is a flat surface's at normal incidence, and the colour is that of its mirror reflection in daylight. They and ε are means over polarisations. The film is free-standing and has that mean ε, and the sunlight is AM1.5G. The sphere is far smaller than the wavelength, and a value for a range is a mean over photon energy. The dip is the lowest clear local minimum from 390 to 750 nm, and its place is only rough.", "The lowest plasmon is taken as the first energy at which ε₁ rises through zero with an ε₂ under 2, or under 5 if that zero is sharp. The strongest peak of energy loss can lie far higher. Over 8 eV ε₁ often grazes zero, so the plasmon can be many eV wide, and another zero could have counted. Its energy hasn't been tested against measurement."], "caution": "The crystal's structure or ground state is in some doubt; see the notes after the results.", "values": {"unscreened_plasma_energy_of_free_electrons_eV": 4.44, "lowest_plasmon_eV": 13.74, "interband_onset_eV": null, "reflectance_percent": {"450 nm": 45, "550 nm": 43, "633 nm": 39, "650 nm": 37}, "permittivity_at_633_nm": {"ε1": 3.9, "ε2": 11}, "dip_in_reflectance": {"wavelength_nm": 510, "reflectance_percent": 35}, "interband_ε2": {"0.5 eV": 61, "0.75 eV": 93, "1 eV": 38, "1.25 eV": 20, "1.5 eV": 12, "2 eV": 11, "3 eV": 17, "5 eV": 8.7}, "colour_CIELAB": {"L*": 70, "a*": 3, "b*": -4, "C*": 5}, "sunlight_absorbed_by_an_opaque_piece_percent": 42, "daylight_through_a_10_nm_film_percent": 36, "absorption_of_a_small_sphere_in_water_um2_per_um3": {"400 to 700 nm": 14, "700 to 1350 nm": 7.9}, "mean_interband_ε2_from_800_to_2500_nm": 46}, "structure": {"cell": {"a": 7.479}, "sites": [["Ir", "4a", 0, 0, 0], ["Zn", "24d", 0, 0.25, 0.25]], "relaxed_in": "r²SCAN", "starting_structure": "a calculated one from the Open Quantum Materials Database"}, "ground_state": {"method": "r²SCAN", "program": "dft", "energy_above_hull_meV_per_atom": 49, "magnetic_order": "none"}, "notes_on_the_results": {"notes": ["The mean ε₁ first rises through zero at 0.52 eV, but with an ε₂ of 78 that is too damped to count as a plasmon. The lowest zero that is sharp, or has little loss, is the plasmon at 13.74 eV.", "Up to 8 eV, the mean ε₂ of the transitions between bands has local peaks of 98 at 0.7 eV and 21 at 3.8 eV. It is already over 1 at 0.3 eV, the lowest energy that is looked at, so no onset is given. A clear window, in which it stays under 1 just above the plasmon, is looked for only where the plasmon lies under 5 eV.", "Between 0.5 and 5 eV, a small sphere of it in water absorbs with its most prominent peak at 1.74 eV, where its cross-section for each volume is 25 μm² per μm³ and ε is −2.9 + 7.5i. By 5 eV that cross-section has risen further, to 54. The sphere's plasmon needs ε₁ near −3.5 and a small ε₂.", "The remaining notes are on the crystal's structure and ground state.", "Another structure of this formula, one from Alexandria in space group Cmmm, lies 24 meV per atom below the crystal."]}, "run_times": {"this_property": ["r²SCAN single point with independent-particle optics (7 atoms, 8×8×8 k-mesh, 85 bands, k·p interpolation between the k-points): 33 s on 4 vCPUs (Intel Xeon)."]}}